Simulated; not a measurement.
{"material": "amorphous Ge₃₅Sb₁₆Se₄₉", "family": "selector and phase-change alloys", "design": {"base": "Se", "second": "Sb", "second_percent": 16, "third": "Ge", "third_percent": 35, "fourth": null, "fourth_percent": 0}, "nominal_atomic_percent": {"Ge": 35.0, "Sb": 16.0, "Se": 49.0}, "method": "One cell of this glass, which learned potentials quenched from the melt and DFT then relaxed. One cell's values scatter about the glass's. The melts were cooled under a load, which was chosen to bring six trial glasses near their measured densities. So fast a quench leaves more disorder than a real glass has, and the composition may really crystallise or unmix. VASP then calculated the cells in r²SCAN+rVV10 at one k-point, without spin. A cell counts as relaxed if no force is over 0.15 eV/Å. A learned potential proposes how the ions follow a strain or a field, and directions in which it slides are pinned. That can leave one cell's modulus a fifth too high. The moduli are Voigt's averages, an upper bound. Neighbours are counted within 0.4 Å of the sum of their covalent radii but not across four-membered rings, and their means are over the atoms. The mean bond length averages each kind of bond's median. The formation energy is from the elements' crystals and molecules, whose runs had their own cutoff and k-meshes, with no correction. The electrons' responses are plain r²SCAN's. The spectrum is of independent electrons on a finer mesh, with the empty bands raised by HSE06's shift. Tauc's line is fitted where α is 100,000 to 400,000 per cm. The index is at 1550 nm, from that spectrum alone. The index leaves out the defects' absorption, below the Tauc gap or under 0.25 eV in r²SCAN. A nearly gapless cell's index can be a fifth from the others'.", "check_against_measurements": {"summary": "Against measurements on chalcogenide films and glasses, this method's mean error, and its root-mean-square error in a change, were: density 3% low and 4% (32 cases, and 1 with no value); Young's modulus 14% low and 20% (32 cases); index 7% high and 11% (18 cases); dielectric constant κ 4% high and 24% (8 cases, and 2 with no value); Tauc gap 22% low and 29% (27 cases). Over amorphous materials of all sorts, they were 1% high and 2% for 50 bond lengths, and 1% high and 13% for 53 coordination numbers. Between like materials the Tauc gap did no better than predicting no change. There were too few cases to judge dielectric constant κ. No formation energy or thermal conductivity was compared.", "properties": {"density": {"bar": "met", "least_change_taken_as_resolved": "10%"}, "Young's modulus": {"bar": "missed, with an error in a change of 20%, against a bar of 13% and 44% for predicting no change", "least_change_taken_as_resolved": "22%"}, "refractive index": {"bar": "missed, with an error in a change of 11%, against a bar of 3.5% and 22% for predicting no change", "least_change_taken_as_resolved": "13%"}, "mean bond length": {"bar": "missed, with an error in a change of 2.7% among films, against a bar of 2% and 22% for predicting no change", "least_change_taken_as_resolved": "4%"}, "mean coordination number": {"bar": "missed, with an error in a change of 13% (15% among films), against a bar of 10% and 69% for predicting no change", "least_change_taken_as_resolved": "17%"}}, "failed": {"Tauc gap, between like materials": "an error in a change of 29%, against a bar of 9% and 24% for predicting no change"}}, "atoms_in_the_cell": {"Ge": 35, "Sb": 16, "Se": 49}, "density_g_per_cm3": 4.924, "youngs_modulus_gpa": 26.466, "mean_coordination": 2.9, "mean_bond_length_angstrom": 2.534, "formation_energy_ev_per_atom": -0.11, "static_dielectric_constant": 22.01, "refractive_index": 3.835, "tauc_gap_ev": 0.758, "bulk_modulus_gpa": 20.357, "shear_modulus_gpa": 10.312, "electronic_dielectric_constant": 12.269, "hse06_gap_between_levels_at_gamma_ev": 0.814, "failures": [], "structure_from_the_learned_potential": {"cubic_cell_side_angstrom": 14.014, "positions_angstrom": {"Ge": [[11.771, 8.293, 5.142], [7.065, 2.198, 4.179], [5.006, 3.077, 7.5], [5.248, 9.369, 3.305], [0.027, 5.607, 2.066], [5.603, 11.693, 2.477], [10.439, 4.202, 9.639], [8.307, 1.607, 0.879], [3.6, 9.187, 13.183], [13.324, 12.935, 5.362], [11.775, 12.708, 3.395], [5.472, 5.759, 4.676], [13.646, 5.74, 8.281], [3.176, 5.114, 8.902], [3.416, 2.344, 5.475], [5.404, 11.508, 10.534], [4.891, 0.997, 3.991], [12.339, 12.67, 9.01], [2.218, 5.998, 5.574], [3.352, 6.721, 12.872], [5.743, 7.738, 1.471], [11.628, 6.074, 4.071], [4.831, 13.268, 8.056], [8.693, 5.483, 11.12], [2.61, 12.754, 6.86], [11.401, 9.935, 10.906], [8.933, 8.214, 13.421], [6.022, 4.633, 11.977], [10.129, 0.564, 2.582], [10.784, 9.676, 0.537], [10.699, 4.339, 0.124], [10.146, 7.318, 8.428], [4.504, 9.263, 6.588], [0.16, 9.463, 7.87], [8.986, 4.992, 1.953]], "Sb": [[10.95, 10.116, 3.315], [4.717, 13.19, 0.386], [7.468, 1.69, 9.978], [1.179, 1.482, 4.328], [13.829, 1.381, 1.262], [2.184, 3.538, 11.045], [12.131, 1.896, 13.01], [0.173, 1.438, 11.068], [11.501, 13.188, 12.282], [8.908, 12.897, 10.712], [0.881, 5.834, 12.175], [8.501, 11.106, 4.631], [0.102, 11.927, 12.863], [0.388, 9.442, 1.948], [1.751, 12.654, 4.307], [13.504, 1.234, 6.656]], "Se": [[1.205, 0.104, 8.261], [12.575, 11.277, 6.926], [4.111, 2.909, 12.508], [12.821, 4.159, 10.122], [7.004, 3.489, 2.077], [4.652, 5.765, 0.679], [3.433, 10.212, 11.051], [13.003, 9.16, 13.727], [6.198, 11.315, 8.275], [5.867, 9.422, 13.806], [9.067, 1.056, 4.722], [6.691, 4.112, 9.488], [10.207, 11.998, 0.165], [12.11, 7.957, 9.583], [2.524, 10.561, 7.833], [8.929, 2.868, 12.968], [7.002, 8.962, 4.888], [10.393, 5.185, 7.455], [8.289, 7.559, 9.799], [5.333, 12.764, 4.636], [6.978, 0.147, 13.564], [7.958, 11.77, 2.213], [9.93, 8.76, 6.565], [6.476, 0.952, 7.459], [7.37, 11.121, 11.807], [9.935, 1.891, 9.157], [1.695, 13.957, 12.611], [10.487, 6.382, 12.681], [4.832, 6.58, 11.008], [4.51, 13.725, 10.388], [3.51, 4.309, 4.0], [0.723, 4.074, 0.478], [2.45, 10.609, 0.818], [1.719, 7.232, 1.913], [1.453, 4.202, 7.23], [6.797, 3.953, 5.891], [1.518, 6.934, 9.581], [10.11, 11.262, 9.11], [11.877, 2.222, 2.823], [4.478, 6.542, 6.877], [13.711, 10.968, 10.325], [8.147, 7.356, 1.738], [3.933, 1.155, 1.81], [0.053, 8.314, 5.624], [9.572, 4.941, 4.263], [3.225, 9.196, 4.445], [11.91, 6.679, 1.776], [13.661, 4.768, 4.276], [13.56, 12.721, 1.786]]}}, "structure_relaxed_by_dft": {"cubic_cell_side_angstrom": 14.126, "positions_angstrom": {"Ge": [[11.827, 8.392, 5.128], [7.058, 2.361, 4.094], [4.959, 3.028, 7.561], [5.355, 9.456, 3.254], [0.01, 5.692, 2.157], [5.662, 11.826, 2.492], [10.451, 4.348, 9.737], [8.181, 1.724, 0.87], [3.57, 9.274, 13.18], [13.539, 12.872, 5.465], [11.882, 12.822, 3.553], [5.409, 5.816, 4.764], [13.761, 5.759, 8.424], [3.22, 5.213, 9.14], [3.487, 2.295, 5.518], [5.621, 11.571, 10.676], [4.956, 1.042, 3.952], [12.769, 12.621, 9.241], [2.091, 5.98, 5.724], [3.274, 6.794, 12.998], [5.804, 7.841, 1.402], [11.652, 6.153, 4.125], [4.98, 13.329, 8.155], [8.701, 5.657, 11.25], [2.789, 12.755, 6.927], [11.554, 9.876, 11.028], [9.032, 8.218, 13.347], [5.955, 4.571, 12.248], [10.12, 0.526, 2.441], [10.849, 9.758, 0.422], [10.712, 4.345, 0.097], [10.242, 7.448, 8.423], [4.682, 9.269, 6.57], [0.359, 9.366, 7.88], [8.996, 5.079, 1.945]], "Sb": [[11.079, 10.177, 3.215], [4.727, 13.291, 0.392], [7.54, 1.798, 10.142], [1.195, 1.424, 4.483], [13.813, 1.376, 1.202], [2.117, 3.574, 11.216], [12.171, 1.91, 12.961], [0.185, 1.376, 11.123], [11.434, 13.315, 12.294], [9.0, 12.941, 10.593], [0.792, 5.835, 12.444], [8.637, 11.189, 4.454], [14.111, 12.026, 13.04], [0.345, 9.527, 1.934], [1.887, 12.757, 4.381], [13.755, 1.054, 6.864]], "Se": [[1.379, 14.026, 8.44], [12.916, 11.241, 7.139], [4.013, 2.882, 12.714], [12.84, 4.178, 10.199], [6.873, 3.816, 2.13], [4.567, 5.9, 0.731], [3.675, 10.169, 10.973], [13.135, 9.162, 13.838], [6.453, 11.437, 8.43], [5.825, 9.519, 13.837], [9.055, 1.229, 4.596], [6.728, 4.167, 9.722], [10.466, 12.17, 0.251], [12.265, 8.03, 9.517], [2.699, 10.506, 7.829], [8.885, 2.951, 13.036], [7.207, 8.992, 4.697], [10.424, 5.283, 7.51], [8.422, 7.709, 9.843], [5.488, 12.931, 4.638], [6.777, 0.41, 13.54], [7.993, 11.838, 2.049], [10.021, 8.924, 6.581], [6.499, 0.974, 7.512], [7.594, 11.278, 12.017], [9.987, 2.021, 9.276], [1.649, 13.999, 12.711], [10.704, 6.437, 12.78], [4.813, 6.556, 11.189], [4.637, 13.753, 10.509], [3.403, 4.357, 4.136], [0.715, 4.13, 0.574], [2.272, 10.787, 0.55], [1.723, 7.344, 2.022], [1.447, 4.201, 7.403], [6.713, 3.984, 5.957], [1.457, 6.927, 9.821], [10.415, 11.262, 9.219], [11.896, 2.239, 2.737], [4.419, 6.664, 6.978], [13.974, 10.824, 10.589], [8.242, 7.466, 1.549], [3.818, 1.068, 1.853], [0.018, 8.435, 5.541], [9.518, 5.164, 4.289], [3.353, 9.264, 4.435], [12.012, 6.75, 1.833], [13.698, 4.837, 4.358], [13.731, 12.89, 1.961]]}}, "run_times": ["melt and quench on a learned NEP in LAMMPS, and an anneal on PET-MAD-S 1.6, 6 runs (100 atoms): 1,960 to 2,029 s each on 4 vCPUs (AMD EPYC).", "r²SCAN+rVV10 relaxation in VASP, 6 runs (100 atoms): 425 to 1,549 s each on 16 vCPUs (AMD EPYC, Intel Xeon).", "r²SCAN response to a field in VASP, 4 runs (100 atoms): 2,397 to 3,799 s each on 16 vCPUs (AMD EPYC).", "r²SCAN+rVV10 force constants in VASP, 4 runs (100 atoms): 530 to 875 s each on 16 vCPUs (AMD EPYC).", "r²SCAN+rVV10 elastic constants in VASP, 6 runs (100 atoms): 882 to 1,385 s each on 16 vCPUs (AMD EPYC, Intel Xeon).", "HSE06 levels in VASP, 4 runs (100 atoms): 187 to 268 s each on 16 vCPUs (AMD EPYC).", "r²SCAN optical spectrum in VASP, 4 runs (100 atoms): 380 to 722 s each on 16 vCPUs (AMD EPYC)."]}